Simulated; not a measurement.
{"material": "amorphous Si₀.₈Ti₀.₂O₁.₇₁N₀.₁₉ on GaSb", "family": "amorphous insulators on silicon, germanium and other cubic channels", "design": {"channel": "GaSb", "host": "Si", "guest": "Ti", "share": 0.2, "nitrogen": 0.1}, "what": "one periodic stack of amorphous Si₀.₈Ti₀.₂O₁.₇₁N₀.₁₉ and GaSb(001), with two interfaces", "formula": "Ga48Ti12N12O114Sb40Si48", "method": "A stack is periodic, with two abrupt interfaces on GaSb(001), and has no native oxide, interlayer, hydrogen or fixed charge. Both of the channel's faces end in Ga. The insulator has just enough extra anions to take the electrons of the faces' cut bonds. The insulator was melted and quenched between the faces by the learned potential PET-MAD, with every mass set to 25 u, under restraints that keep the channel whole, its back bonds free of anions, the anions apart and the film unpolarised. Then r²SCAN relaxed it for up to about eight steps at one k-point, with the channel's inner planes held, and lined up the two sides by the potentials at their atoms. The insulator's edges are medians over 6 cells of the glass alone, which PET-MAD quenched and r²SCAN relaxed. They are from PBE0 with 1/ε∞ of exact exchange, in one snapshot of PET-MAD's zero-point and 300 K vibrations. The channel's edges are HSE06's at r²SCAN's lattice, with the valence edge raised as spin–orbit coupling raises r²SCAN's. The code is our DFT code, but for the channel's lattice and spin–orbit shift and the glass's ε∞, which are VASP's.", "check_against_measurements": {"summary": "This method failed its check, against internal photoemission from one group on 12 channels and photoemission from seven groups on silicon. Between channels, a change in the insulator's conduction edge over the channel's valence edge was 0.68 eV off (root mean square), where 0.5 was allowed and predicting no change gives 0.70. A change of insulator was 0.69 eV off for electrons, against 0.64, and 0.87 for holes, against 0.92. Without silica, both were about twice as far off as predicting no change. Against internal photoemission, the conduction edges of insulators other than silica lay 0.5 eV too low on silicon, on average, and 0.5 eV too high on germanium. Barriers for holes were 0.7 eV too high on average, and Al₂O₃'s and HfO₂'s on silicon 0.9 to 2.3 eV too high. Nine of the alloy channels weren't compared, SiGe among them. The channel's gap, which the barrier for electrons subtracts, is unchecked, as are the density, the permittivity and the bonds.", "properties": {}}, "caveats": ["The potential feels no long-range field, and it sets where the ions near the interface end up, and so the interface's dipole. Melting eight pairs again in r²SCAN moved their mean barriers by up to 0.7 eV, and the standard errors leave that out.", "A stack has a gap if r²SCAN gives it over 0.3 eV at its one k-point. The others are averaged in, and the mean is unsound if they are the majority.", "By our own rule, a cell is partly crystallised if its cations' strongest Bragg peak is over half a perfect crystal's. Glassy ones have 0.15 to 0.4 of it, and some lie between.", "The hybrid's gaps of these glasses can miss those of real films by about 2 eV either way. Silica's is 9.9 eV against a measured 8.9 (Afanas'ev and Stesmans, 2000)."], "this_stack": {"electron_barrier_ev": 3.019, "hole_barrier_ev": 3.339, "r2scan_gap_at_one_k_point_ev": 0.026}, "mean_of_all_stacks": {"electron_barrier_ev": 2.728, "hole_barrier_ev": 3.629, "percent_with_a_gap": 70.0}, "partly_crystallised": false, "strongest_bragg_peak_of_the_cations": 0.142, "mean_atom_of_the_channel_faces": {"bonds_to_insulator_anions": 1.688, "bonds_to_insulator_cations": 0.188, "bonds_along_the_face": 0.25, "share_with_under_four_bonds": 0.188}, "largest_force_left_ev_angstrom": 0.102, "quench_ps": 14.1, "structure_from_learned_potential": {"lattice_angstrom": [[12.272, 0.0, 0.0], [0.0, 12.272, 0.0], [0.0, 0.0, 34.539]], "sites_fractional": [["Ga", 0.9705, 0.9492, 0.4378], ["Ga", 0.2201, 0.2448, 0.4294], ["Ga", 0.0041, 0.5543, 0.4469], ["Ga", 0.2348, 0.7289, 0.445], ["Ga", 0.5326, 0.0464, 0.4384], ["Ga", 0.7568, 0.2484, 0.4432], ["Ga", 0.5406, 0.5031, 0.4468], ["Ga", 0.8178, 0.8243, 0.4485], ["Sb", 0.101, 0.3927, 0.3974], ["Sb", 0.3759, 0.1319, 0.3956], ["Sb", 0.1324, 0.8655, 0.3965], ["Sb", 0.3906, 0.6205, 0.4055], ["Sb", 0.6285, 0.3663, 0.3973], ["Sb", 0.8887, 0.1254, 0.4003], ["Sb", 0.635, 0.8808, 0.4039], ["Sb", 0.8599, 0.6442, 0.4018], ["Ga", 0.0006, 0.2524, 0.3543], ["Ga", 0.2524, 0.9984, 0.3548], ["Ga", 0.9997, 0.7458, 0.3548], ["Ga", 0.2529, 0.5012, 0.3585], ["Ga", 0.4995, 0.2517, 0.3523], ["Ga", 0.7526, 0.0052, 0.3571], ["Ga", 0.5053, 0.7532, 0.3586], ["Ga", 0.7518, 0.5017, 0.3561], ["Sb", 0.125, 0.125, 0.3109], ["Sb", 0.375, 0.375, 0.3109], ["Sb", 0.125, 0.625, 0.3109], ["Sb", 0.375, 0.875, 0.3109], ["Sb", 0.625, 0.125, 0.3109], ["Sb", 0.875, 0.375, 0.3109], ["Sb", 0.625, 0.625, 0.3109], ["Sb", 0.875, 0.875, 0.3109], ["Ga", 0.0, 0.0, 0.2665], ["Ga", 0.25, 0.25, 0.2665], ["Ga", 0.0, 0.5, 0.2665], ["Ga", 0.25, 0.75, 0.2665], ["Ga", 0.5, 0.0, 0.2665], ["Ga", 0.75, 0.25, 0.2665], ["Ga", 0.5, 0.5, 0.2665], ["Ga", 0.75, 0.75, 0.2665], ["Sb", 0.125, 0.375, 0.2221], ["Sb", 0.375, 0.125, 0.2221], ["Sb", 0.125, 0.875, 0.2221], ["Sb", 0.375, 0.625, 0.2221], ["Sb", 0.625, 0.375, 0.2221], ["Sb", 0.875, 0.125, 0.2221], ["Sb", 0.625, 0.875, 0.2221], ["Sb", 0.875, 0.625, 0.2221], ["Ga", 0.0, 0.25, 0.1777], ["Ga", 0.25, 0.0, 0.1777], ["Ga", 0.0, 0.75, 0.1777], ["Ga", 0.25, 0.5, 0.1777], ["Ga", 0.5, 0.25, 0.1777], ["Ga", 0.75, 0.0, 0.1777], ["Ga", 0.5, 0.75, 0.1777], ["Ga", 0.75, 0.5, 0.1777], ["Sb", 0.125, 0.125, 0.1332], ["Sb", 0.375, 0.375, 0.1332], ["Sb", 0.125, 0.625, 0.1332], ["Sb", 0.375, 0.875, 0.1332], ["Sb", 0.625, 0.125, 0.1332], ["Sb", 0.875, 0.375, 0.1332], ["Sb", 0.625, 0.625, 0.1332], ["Sb", 0.875, 0.875, 0.1332], ["Ga", 0.0117, 0.9891, 0.0867], ["Ga", 0.2475, 0.2482, 0.0842], ["Ga", 0.0003, 0.5007, 0.0875], ["Ga", 0.2416, 0.7542, 0.0881], ["Ga", 0.5007, 0.0066, 0.0865], ["Ga", 0.7508, 0.246, 0.0892], ["Ga", 0.5036, 0.4986, 0.0941], ["Ga", 0.7563, 0.7418, 0.0862], ["Sb", 0.1217, 0.379, 0.0396], ["Sb", 0.3799, 0.1285, 0.0377], ["Sb", 0.1163, 0.8555, 0.0368], ["Sb", 0.3962, 0.6387, 0.0536], ["Sb", 0.6282, 0.3851, 0.0512], ["Sb", 0.8909, 0.1318, 0.0468], ["Sb", 0.6341, 0.8813, 0.0437], ["Sb", 0.8907, 0.6285, 0.0412], ["Ga", 0.9609, 0.2797, 0.9934], ["Ga", 0.2845, 0.9504, 0.001], ["Ga", 0.9878, 0.7155, 0.9665], ["Ga", 0.2887, 0.5026, 0.0121], ["Ga", 0.5034, 0.2874, 0.0008], ["Ga", 0.7906, 0.9881, 0.0048], ["Ga", 0.4452, 0.8203, 0.0127], ["Ga", 0.7751, 0.4787, 0.0041], ["O", 0.8807, 0.4555, 0.847], ["Si", 0.4847, 0.5369, 0.8877], ["Ti", 0.6896, 0.7611, 0.8237], ["Ti", 0.163, 0.6088, 0.513], ["Si", 0.7168, 0.8253, 0.5274], ["O", 0.6993, 0.3597, 0.5452], ["O", 0.7635, 0.5747, 0.7498], ["Si", 0.763, 0.2005, 0.637], ["Ti", 0.5949, 0.9862, 0.78], ["O", 0.5232, 0.246, 0.5532], ["O", 0.2558, 0.7585, 0.6953], ["Si", 0.0718, 0.7297, 0.888], ["Si", 0.0935, 0.4987, 0.5913], ["Si", 0.8652, 0.2553, 0.7655], ["O", 0.6468, 0.7692, 0.9423], ["O", 0.3208, 0.9007, 0.6205], ["Si", 0.7723, 0.4296, 0.6606], ["N", 0.7181, 0.1272, 0.6748], ["O", 0.1198, 0.8002, 0.8518], ["O", 0.4238, 0.2379, 0.8405], ["O", 0.1421, 0.736, 0.6343], ["O", 0.7066, 0.8814, 0.6522], ["Si", 0.0921, 0.2119, 0.5447], ["O", 0.8651, 0.264, 0.8117], ["O", 0.972, 0.5376, 0.7509], ["Si", 0.7612, 0.8547, 0.6945], ["Si", 0.3597, 0.8178, 0.7142], ["Ti", 0.5618, 0.0992, 0.687], ["Si", 0.1755, 0.5741, 0.9429], ["O", 0.1635, 0.2241, 0.7879], ["O", 0.3232, 0.9288, 0.7357], ["O", 0.1716, 0.6541, 0.9052], ["O", 0.3328, 0.2627, 0.9261], ["Ti", 0.3349, 0.1892, 0.8807], ["Ti", 0.8596, 0.0987, 0.5595], ["O", 0.8448, 0.1286, 0.6095], ["O", 0.9249, 0.7044, 0.5628], ["Si", 0.71, 0.4982, 0.9211], ["Ti", 0.2265, 0.8027, 0.5987], ["O", 0.2203, 0.3371, 0.6518], ["O", 0.4269, 0.4455, 0.9137], ["Si", 0.7285, 0.4403, 0.5095], ["O", 0.7616, 0.9615, 0.7223], ["Si", 0.3459, 0.971, 0.7798], ["O", 0.2875, 0.34, 0.4614], ["O", 0.2011, 0.2072, 0.8616], ["Si", 0.4429, 0.9103, 0.6393], ["O", 0.4453, 0.8396, 0.6793], ["O", 0.3764, 0.3901, 0.9844], ["Si", 0.6619, 0.654, 0.7419], ["Si", 0.9237, 0.583, 0.5427], ["Si", 0.8702, 0.581, 0.8633], ["O", 0.6605, 0.4148, 0.6854], ["Ti", 0.9725, 0.85, 0.5779], ["N", 0.8252, 0.344, 0.9839], ["N", 0.3458, 0.11, 0.7769], ["O", 0.8234, 0.313, 0.6491], ["O", 0.4214, 0.8557, 0.5236], ["O", 0.6867, 0.9405, 0.5061], ["O", 0.6776, 0.1227, 0.4601], ["N", 0.0219, 0.8148, 0.9242], ["O", 0.1343, 0.608, 0.567], ["Si", 0.0851, 0.5714, 0.7302], ["O", 0.859, 0.4945, 0.6874], ["Si", 0.6313, 0.5708, 0.6134], ["O", 0.8079, 0.5366, 0.5262], ["Si", 0.9187, 0.164, 0.9186], ["O", 0.536, 0.5387, 0.6436], ["Si", 0.5519, 0.4912, 0.6875], ["O", 0.7899, 0.1561, 0.7484], ["O", 0.1363, 0.1382, 0.4501], ["Si", 0.7345, 0.2837, 0.9517], ["O", 0.7023, 0.7559, 0.7153], ["Si", 0.3333, 0.3889, 0.9388], ["Si", 0.57, 0.6117, 0.5271], ["O", 0.5712, 0.5917, 0.7167], ["O", 0.7385, 0.496, 0.6214], ["O", 0.2474, 0.4904, 0.5102], ["N", 0.7122, 0.1374, 0.539], ["O", 0.0632, 0.4689, 0.6362], ["O", 0.2671, 0.6073, 0.9743], ["O", 0.6145, 0.5411, 0.8929], ["Si", 0.7747, 0.7965, 0.943], ["Si", 0.2476, 0.3595, 0.5053], ["Si", 0.4225, 0.3111, 0.7239], ["N", 0.9441, 0.0648, 0.6929], ["Ti", 0.399, 0.4135, 0.8088], ["O", 0.2751, 0.9986, 0.4815], ["Si", 0.2297, 0.3086, 0.607], ["O", 0.728, 0.8527, 0.574], ["Si", 0.2466, 0.822, 0.8411], ["O", 0.0047, 0.1985, 0.9518], ["Si", 0.3979, 0.2189, 0.5615], ["O", 0.4656, 0.5026, 0.8434], ["Si", 0.2401, 0.1837, 0.7523], ["O", 0.0019, 0.5824, 0.5027], ["Ti", 0.3884, 0.9981, 0.516], ["O", 0.4973, 0.2222, 0.6996], ["N", 0.4653, 0.3097, 0.7721], ["O", 0.586, 0.5584, 0.5695], ["O", 0.0913, 0.8889, 0.6853], ["O", 0.4612, 0.8882, 0.9286], ["O", 0.4433, 0.6556, 0.9025], ["O", 0.6256, 0.7308, 0.5251], ["O", 0.9817, 0.2231, 0.7478], ["O", 0.4477, 0.4242, 0.7007], ["O", 0.1399, 0.2239, 0.5884], ["Si", 0.8068, 0.0814, 0.7096], ["O", 0.9852, 0.6431, 0.8697], ["O", 0.6116, 0.2526, 0.9663], ["Si", 0.6585, 0.8232, 0.6137], ["O", 0.7956, 0.6601, 0.8359], ["O", 0.62, 0.6962, 0.7833], ["Si", 0.363, 0.7382, 0.5277], ["O", 0.2608, 0.3872, 0.825], ["O", 0.7812, 0.3669, 0.4751], ["O", 0.5321, 0.8587, 0.6089], ["O", 0.3257, 0.7225, 0.5724], ["O", 0.9607, 0.1965, 0.5432], ["O", 0.8199, 0.8369, 0.8992], ["O", 0.1752, 0.6162, 0.7599], ["O", 0.7937, 0.1717, 0.9358], ["Si", 0.1686, 0.293, 0.8271], ["O", 0.8896, 0.8398, 0.6869], ["O", 0.722, 0.3669, 0.9147], ["O", 0.5656, 0.1199, 0.8001], ["N", 0.5105, 0.0568, 0.4923], ["O", 0.0539, 0.3496, 0.8348], ["O", 0.9231, 0.25, 0.8828], ["O", 0.8154, 0.5632, 0.9053], ["Si", 0.4522, 0.1888, 0.7966], ["N", 0.8356, 0.9145, 0.9626], ["O", 0.4818, 0.0333, 0.6484], ["N", 0.2908, 0.2844, 0.726], ["O", 0.6704, 0.6945, 0.6195], ["O", 0.1255, 0.3126, 0.5157], ["O", 0.9658, 0.9177, 0.6251], ["O", 0.9741, 0.486, 0.5699], ["O", 0.2557, 0.9196, 0.8091], ["O", 0.1399, 0.6109, 0.4519], ["O", 0.3705, 0.0515, 0.8897], ["Si", 0.8565, 0.494, 0.735], ["O", 0.1477, 0.1034, 0.5274], ["O", 0.8279, 0.3716, 0.7482], ["O", 0.1982, 0.419, 0.5828], ["O", 0.9416, 0.0358, 0.9052], ["O", 0.3332, 0.2903, 0.5301], ["O", 0.1525, 0.1187, 0.7233], ["O", 0.3761, 0.0896, 0.5571], ["O", 0.266, 0.9621, 0.9488], ["O", 0.6637, 0.2373, 0.6083], ["Ti", 0.3126, 0.6459, 0.7762], ["Si", 0.0352, 0.1687, 0.7098], ["O", 0.6828, 0.5243, 0.9655], ["O", 0.0546, 0.5825, 0.9619], ["O", 0.466, 0.9262, 0.7932], ["O", 0.117, 0.8569, 0.5678], ["O", 0.3775, 0.5176, 0.7734], ["O", 0.5612, 0.0135, 0.7287], ["Si", 0.1518, 0.0503, 0.4847], ["O", 0.0421, 0.2732, 0.6798], ["O", 0.8395, 0.6993, 0.9641], ["O", 0.2147, 0.4471, 0.9324], ["Si", 0.9732, 0.9352, 0.6725], ["O", 0.1268, 0.4641, 0.7073], ["Si", 0.918, 0.9127, 0.9207], ["O", 0.4447, 0.6382, 0.516], ["Si", 0.3464, 0.9397, 0.9134], ["Si", 0.6508, 0.2467, 0.562], ["Si", 0.9277, 0.3314, 0.8459], ["O", 0.0599, 0.6714, 0.7003], ["Si", 0.6469, 0.067, 0.5036], ["O", 0.8125, 0.7809, 0.4992], ["Si", 0.1098, 0.3856, 0.6707], ["O", 0.0543, 0.9639, 0.4806], ["O", 0.3013, 0.7137, 0.8226], ["Ti", 0.533, 0.7717, 0.9083], ["N", 0.6142, 0.516, 0.4934], ["O", 0.9109, 0.9624, 0.5505], ["Si", 0.1334, 0.7638, 0.6803], ["O", 0.307, 0.854, 0.8808], ["N", 0.2509, 0.7292, 0.499], ["O", 0.7006, 0.8971, 0.8019], ["O", 0.3524, 0.2629, 0.6023], ["O", 0.5902, 0.7869, 0.8614], ["O", 0.3996, 0.7316, 0.7462]]}, "structure_after_r2scan": {"lattice_angstrom": [[12.272, 0.0, 0.0], [0.0, 12.272, 0.0], [0.0, 0.0, 34.539]], "sites_fractional": [["Ga", 0.9697, 0.9491, 0.4388], ["Ga", 0.2196, 0.2447, 0.4299], ["Ga", 0.0051, 0.5509, 0.4471], ["Ga", 0.2338, 0.7289, 0.4454], ["Ga", 0.5281, 0.0466, 0.4387], ["Ga", 0.7528, 0.2496, 0.4433], ["Ga", 0.5378, 0.5047, 0.4462], ["Ga", 0.8167, 0.8239, 0.4492], ["Sb", 0.1008, 0.393, 0.3971], ["Sb", 0.3735, 0.1315, 0.3954], ["Sb", 0.1305, 0.8642, 0.3968], ["Sb", 0.3899, 0.6234, 0.4055], ["Sb", 0.626, 0.3668, 0.3971], ["Sb", 0.888, 0.1265, 0.4019], ["Sb", 0.6342, 0.8825, 0.4045], ["Sb", 0.8591, 0.6417, 0.4026], ["Ga", 0.9988, 0.2513, 0.3547], ["Ga", 0.2501, 0.9967, 0.355], ["Ga", 0.9977, 0.7445, 0.3551], ["Ga", 0.2535, 0.5029, 0.3587], ["Ga", 0.4986, 0.2507, 0.3525], ["Ga", 0.7536, 0.0066, 0.3577], ["Ga", 0.5069, 0.7555, 0.3588], ["Ga", 0.7518, 0.5019, 0.3565], ["Sb", 0.125, 0.125, 0.3109], ["Sb", 0.375, 0.375, 0.3109], ["Sb", 0.125, 0.625, 0.3109], ["Sb", 0.375, 0.875, 0.3109], ["Sb", 0.625, 0.125, 0.3109], ["Sb", 0.875, 0.375, 0.3109], ["Sb", 0.625, 0.625, 0.3109], ["Sb", 0.875, 0.875, 0.3109], ["Ga", 0.0, 0.0, 0.2665], ["Ga", 0.25, 0.25, 0.2665], ["Ga", 0.0, 0.5, 0.2665], ["Ga", 0.25, 0.75, 0.2665], ["Ga", 0.5, 0.0, 0.2665], ["Ga", 0.75, 0.25, 0.2665], ["Ga", 0.5, 0.5, 0.2665], ["Ga", 0.75, 0.75, 0.2665], ["Sb", 0.125, 0.375, 0.2221], ["Sb", 0.375, 0.125, 0.2221], ["Sb", 0.125, 0.875, 0.2221], ["Sb", 0.375, 0.625, 0.2221], ["Sb", 0.625, 0.375, 0.2221], ["Sb", 0.875, 0.125, 0.2221], ["Sb", 0.625, 0.875, 0.2221], ["Sb", 0.875, 0.625, 0.2221], ["Ga", 0.0, 0.25, 0.1777], ["Ga", 0.25, 0.0, 0.1777], ["Ga", 0.0, 0.75, 0.1777], ["Ga", 0.25, 0.5, 0.1777], ["Ga", 0.5, 0.25, 0.1777], ["Ga", 0.75, 0.0, 0.1777], ["Ga", 0.5, 0.75, 0.1777], ["Ga", 0.75, 0.5, 0.1777], ["Sb", 0.125, 0.125, 0.1332], ["Sb", 0.375, 0.375, 0.1332], ["Sb", 0.125, 0.625, 0.1332], ["Sb", 0.375, 0.875, 0.1332], ["Sb", 0.625, 0.125, 0.1332], ["Sb", 0.875, 0.375, 0.1332], ["Sb", 0.625, 0.625, 0.1332], ["Sb", 0.875, 0.875, 0.1332], ["Ga", 0.0113, 0.9896, 0.0877], ["Ga", 0.2448, 0.2476, 0.0841], ["Ga", 0.0027, 0.4991, 0.0884], ["Ga", 0.2426, 0.7543, 0.0888], ["Ga", 0.4947, 0.0106, 0.087], ["Ga", 0.7502, 0.2466, 0.09], ["Ga", 0.4982, 0.5053, 0.0937], ["Ga", 0.7497, 0.7493, 0.0879], ["Sb", 0.1089, 0.3702, 0.0392], ["Sb", 0.3681, 0.123, 0.0361], ["Sb", 0.1044, 0.8464, 0.0398], ["Sb", 0.3854, 0.6329, 0.05], ["Sb", 0.6195, 0.381, 0.0525], ["Sb", 0.8861, 0.1283, 0.0475], ["Sb", 0.6244, 0.8816, 0.0446], ["Sb", 0.8782, 0.6233, 0.0449], ["Ga", 0.9454, 0.2708, 0.9924], ["Ga", 0.2742, 0.9364, 1.0], ["Ga", 0.9282, 0.6665, 0.9399], ["Ga", 0.2624, 0.5013, 0.0118], ["Ga", 0.4889, 0.2852, 0.0016], ["Ga", 0.7812, 0.9877, 0.0066], ["Ga", 0.4402, 0.8142, 0.0116], ["Ga", 0.7636, 0.4742, 0.0051], ["O", 0.8586, 0.4485, 0.8472], ["Si", 0.4807, 0.5356, 0.8896], ["Ti", 0.6735, 0.7614, 0.8217], ["Ti", 0.1589, 0.6116, 0.5128], ["Si", 0.7121, 0.8271, 0.5271], ["O", 0.6942, 0.3631, 0.5451], ["O", 0.7543, 0.5836, 0.7486], ["Si", 0.7492, 0.2014, 0.6354], ["Ti", 0.5824, 0.9825, 0.7742], ["O", 0.5148, 0.2522, 0.5511], ["O", 0.2402, 0.7527, 0.6922], ["Si", 0.0577, 0.7269, 0.8814], ["Si", 0.0884, 0.503, 0.5909], ["Si", 0.8502, 0.2587, 0.7631], ["O", 0.6154, 0.7759, 0.9469], ["O", 0.3033, 0.8899, 0.6178], ["Si", 0.7591, 0.4294, 0.6599], ["N", 0.7004, 0.1279, 0.6729], ["O", 0.1041, 0.7972, 0.8455], ["O", 0.4077, 0.23, 0.8367], ["O", 0.1197, 0.7353, 0.6327], ["O", 0.6878, 0.8839, 0.6518], ["Si", 0.0862, 0.2149, 0.5441], ["O", 0.8511, 0.2595, 0.8097], ["O", 0.9603, 0.5367, 0.751], ["Si", 0.7422, 0.8589, 0.694], ["Si", 0.3447, 0.8123, 0.7101], ["Ti", 0.5418, 0.0991, 0.6821], ["Si", 0.1538, 0.5719, 0.9392], ["O", 0.1491, 0.2179, 0.7885], ["O", 0.3072, 0.9238, 0.7313], ["O", 0.1558, 0.6585, 0.9033], ["O", 0.3379, 0.2756, 0.9214], ["Ti", 0.3212, 0.1926, 0.8786], ["Ti", 0.8522, 0.0999, 0.5589], ["O", 0.8334, 0.1296, 0.6091], ["O", 0.9168, 0.7044, 0.5635], ["Si", 0.7041, 0.5039, 0.9216], ["Ti", 0.2111, 0.7885, 0.5955], ["O", 0.2113, 0.3357, 0.652], ["O", 0.4366, 0.4629, 0.925], ["Si", 0.725, 0.4417, 0.5089], ["O", 0.742, 0.966, 0.7223], ["Si", 0.3329, 0.9677, 0.7746], ["O", 0.2806, 0.3454, 0.4615], ["O", 0.1843, 0.2128, 0.8628], ["Si", 0.426, 0.9039, 0.6354], ["O", 0.4314, 0.8341, 0.6758], ["O", 0.3533, 0.3859, 0.9863], ["Si", 0.6473, 0.656, 0.7409], ["Si", 0.9185, 0.5851, 0.542], ["Si", 0.8582, 0.5765, 0.8596], ["O", 0.6471, 0.4142, 0.6848], ["Ti", 0.9629, 0.8498, 0.5774], ["N", 0.8114, 0.3403, 0.9842], ["N", 0.3319, 0.1067, 0.7729], ["O", 0.8101, 0.3121, 0.6495], ["O", 0.4162, 0.8574, 0.5259], ["O", 0.6828, 0.9426, 0.5062], ["O", 0.6735, 0.1236, 0.4599], ["N", 0.986, 0.7988, 0.9157], ["O", 0.1295, 0.6148, 0.5681], ["Si", 0.0731, 0.5683, 0.7292], ["O", 0.8457, 0.4945, 0.6869], ["Si", 0.6206, 0.5724, 0.6123], ["O", 0.8032, 0.5381, 0.526], ["Si", 0.8981, 0.1578, 0.9167], ["O", 0.5241, 0.5395, 0.6422], ["Si", 0.5393, 0.4917, 0.6858], ["O", 0.7741, 0.1614, 0.746], ["O", 0.1331, 0.1406, 0.4509], ["Si", 0.7199, 0.2855, 0.9508], ["O", 0.6814, 0.7637, 0.7165], ["Si", 0.3312, 0.3966, 0.9391], ["Si", 0.5658, 0.6136, 0.5255], ["O", 0.5599, 0.5907, 0.7156], ["O", 0.7266, 0.4964, 0.621], ["O", 0.2429, 0.4927, 0.5122], ["N", 0.705, 0.1397, 0.539], ["O", 0.0556, 0.4719, 0.6356], ["O", 0.2228, 0.6082, 0.9769], ["O", 0.6115, 0.5542, 0.8934], ["Si", 0.7437, 0.8031, 0.9466], ["Si", 0.2399, 0.3623, 0.5052], ["Si", 0.4081, 0.3126, 0.7217], ["N", 0.9279, 0.0651, 0.6926], ["Ti", 0.3874, 0.4064, 0.8093], ["O", 0.2712, 0.9997, 0.4821], ["Si", 0.2242, 0.3118, 0.6066], ["O", 0.7194, 0.8533, 0.5742], ["Si", 0.2317, 0.8233, 0.8366], ["O", 0.9843, 0.1885, 0.9504], ["Si", 0.3913, 0.221, 0.561], ["O", 0.4561, 0.4731, 0.85], ["Si", 0.2238, 0.1835, 0.7515], ["O", 0.998, 0.5874, 0.5025], ["Ti", 0.3837, 0.9994, 0.5168], ["O", 0.4738, 0.221, 0.6963], ["N", 0.4506, 0.3061, 0.7699], ["O", 0.5771, 0.5622, 0.5685], ["O", 0.0736, 0.8857, 0.6864], ["O", 0.4391, 0.8872, 0.9252], ["O", 0.4305, 0.6564, 0.8973], ["O", 0.6218, 0.7323, 0.5242], ["O", 0.9673, 0.2295, 0.7453], ["O", 0.4339, 0.427, 0.7], ["O", 0.1337, 0.2289, 0.588], ["Si", 0.7893, 0.0843, 0.7078], ["O", 0.9783, 0.6298, 0.864], ["O", 0.5971, 0.259, 0.9661], ["Si", 0.646, 0.8231, 0.6126], ["O", 0.7806, 0.6584, 0.8357], ["O", 0.6022, 0.6912, 0.7831], ["Si", 0.3599, 0.7383, 0.5277], ["O", 0.2461, 0.3857, 0.8232], ["O", 0.7795, 0.3666, 0.4755], ["O", 0.5192, 0.8551, 0.6062], ["O", 0.3221, 0.7142, 0.5719], ["O", 0.955, 0.1973, 0.5436], ["O", 0.7818, 0.8356, 0.9014], ["O", 0.1675, 0.6074, 0.7587], ["O", 0.7743, 0.1721, 0.9344], ["Si", 0.1525, 0.2925, 0.8264], ["O", 0.8707, 0.8428, 0.6873], ["O", 0.7128, 0.3733, 0.9147], ["O", 0.5519, 0.1139, 0.796], ["N", 0.5053, 0.0577, 0.4925], ["O", 0.037, 0.3491, 0.834], ["O", 0.9064, 0.2439, 0.881], ["O", 0.817, 0.5688, 0.906], ["Si", 0.4385, 0.1827, 0.7926], ["N", 0.8176, 0.9154, 0.9631], ["O", 0.462, 0.0284, 0.6449], ["N", 0.2757, 0.2921, 0.729], ["O", 0.6603, 0.6952, 0.6204], ["O", 0.117, 0.3173, 0.5156], ["O", 0.9528, 0.917, 0.625], ["O", 0.9708, 0.4885, 0.569], ["O", 0.2429, 0.9201, 0.8049], ["O", 0.1392, 0.611, 0.4529], ["O", 0.3458, 0.0552, 0.8915], ["Si", 0.8438, 0.4978, 0.7342], ["O", 0.1442, 0.1067, 0.5277], ["O", 0.8112, 0.3778, 0.7493], ["O", 0.1947, 0.4246, 0.5839], ["O", 0.9163, 0.0284, 0.9034], ["O", 0.321, 0.2878, 0.53], ["O", 0.1374, 0.123, 0.7215], ["O", 0.3734, 0.0906, 0.5582], ["O", 0.2448, 0.9509, 0.9487], ["O", 0.6506, 0.2403, 0.6071], ["Ti", 0.3041, 0.6432, 0.7744], ["Si", 0.0192, 0.1709, 0.7075], ["O", 0.6781, 0.5278, 0.966], ["O", 0.0246, 0.5596, 0.9507], ["O", 0.4536, 0.9229, 0.7878], ["O", 0.1065, 0.8553, 0.5662], ["O", 0.381, 0.5208, 0.7778], ["O", 0.5412, 0.0142, 0.7236], ["Si", 0.1481, 0.0518, 0.485], ["O", 0.0287, 0.2731, 0.6769], ["O", 0.809, 0.7032, 0.9671], ["O", 0.2148, 0.4543, 0.9283], ["Si", 0.9574, 0.9345, 0.6721], ["O", 0.1117, 0.4594, 0.7068], ["Si", 0.8905, 0.9052, 0.9186], ["O", 0.4413, 0.6408, 0.5138], ["Si", 0.3227, 0.9383, 0.9117], ["Si", 0.6425, 0.2503, 0.5604], ["Si", 0.9109, 0.3257, 0.8443], ["O", 0.0463, 0.6695, 0.7005], ["Si", 0.6419, 0.0684, 0.5032], ["O", 0.8111, 0.7838, 0.5003], ["Si", 0.0982, 0.3851, 0.669], ["O", 0.0504, 0.9652, 0.4822], ["O", 0.2911, 0.7152, 0.8201], ["Ti", 0.5166, 0.7738, 0.906], ["N", 0.6116, 0.5171, 0.4928], ["O", 0.9014, 0.9631, 0.5505], ["Si", 0.1163, 0.7619, 0.6786], ["O", 0.281, 0.8586, 0.8779], ["N", 0.2462, 0.7325, 0.4997], ["O", 0.6862, 0.8938, 0.7988], ["O", 0.3476, 0.2671, 0.6021], ["O", 0.5783, 0.7932, 0.8601], ["O", 0.3863, 0.7284, 0.7429]]}, "definitions": "The barrier for holes is the channel's valence edge less the insulator's, and that for electrons is the insulator's conduction edge less the channel's. By our own rule, the glass's valence edge passes over one filled level for every 20 anions, which in oxides usually puts it 0.2 to 0.7 eV under the highest, and with nitrogen can put it further. Its conduction edge passes over up to as many empty levels that are spread over fewer than ten atoms.", "run_times": ["r²SCAN and HSE06 on the channel's crystal in our DFT code (8 atoms): 64 s on 16 vCPUs (AMD EPYC).", "melt, quench and vibrations of the glass with PET-MAD, 6 runs (116 atoms): 2,561 to 2,648 s each on 4 vCPUs (AMD EPYC).", "r²SCAN relaxation of the glass in our DFT code, 6 runs (116 atoms): 139 to 370 s each on 16 vCPUs (Intel Xeon).", "levels of the glass in our DFT code, once with HSE06 and twice with dielectric-dependent PBE0, 6 runs (116 atoms): 276 to 743 s each on 16 vCPUs (Intel Xeon).", "melt and quench of the insulator on the channel with PET-MAD, 10 runs (274 atoms): 931 to 1,778 s each on 16 vCPUs (AMD EPYC, Intel Xeon).", "r²SCAN relaxation of the stack in our DFT code, 10 runs (274 atoms): 431 to 976 s each on 16 vCPUs (AMD EPYC, Intel Xeon)."]}